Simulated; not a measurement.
{"formula": "Mn6ZnGaN2", "space_group": "Fm-3m", "property": "phonon-limited electrical resistivity", "method": {"name": "An attempt at harmonic phonons and their coupling to each spin's electrons by linear response in PBEsol, without spin–orbit coupling, and then at the Boltzmann equation with the spins held as they came out, whose result our own script scales to the converged plasma energies", "program": "dft"}, "notes": ["Magnons and disorder of the spins are left out. They add to the resistivity and mix the two spins' currents, the more so the nearer the ordering temperature is, which isn't calculated here.", "These numbers are for spins that are held in order, which can itself make directions differ. If the real crystal orders only below 300 K, or not at all, then at 300 K its current isn't polarised, and any disordered moments may scatter more than the phonons do.", "It's in PBEsol since we don't run r²SCAN's linear response on magnets.", "The remaining notes are on the crystal's structure and ground state.", "r²SCAN can give a metal moments that are too large, or that the real one lacks, and can choose the wrong order."], "caution": "Some of these results are doubtful; see the notes after them.", "structure": {"cell": {"a": 7.866}, "sites": [["Mn", "24d", 0, 0.25, 0.25], ["Zn", "4a", 0, 0, 0], ["Ga", "4b", 0.5, 0.5, 0.5], ["N", "8c", 0.25, 0.25, 0.25]], "relaxed_in": "r²SCAN", "starting_structure": "a calculated one, made by putting other elements into a structure from the Materials Project or the Crystallography Open Database and relaxing it with the learned potential PET-OMat"}, "values": {"resistivity_300K_microohm_cm": null}, "ground_state": {"method": "r²SCAN", "program": "dft", "energy_above_hull_meV_per_atom": 1, "magnetic_order": "antiferromagnetic", "kind_of_order_is_decided_in_this_method": false}, "notes_on_the_results": {"notes": ["No value is given. PBEsol loses or turns 57% of its moments, so the response would be of another state than the ground state's. Either state may be the real one.", "The run's numbers follow all the same. They may be far off.", "The DFT code relaxed the crystal again in PBEsol, starting from the ground state's magnetic order, where its volume is 14.1% smaller. The moments within its atoms' spheres are 57% below the ground state's. Linear response gave its harmonic phonons and their coupling to each spin's electrons, on a mesh that stands for a supercell 13 Å wide.", "With the spins held as they came out, the Boltzmann equation gives a perfect crystal 155 μΩ cm from phonons at 300 K, as the inverse of its mean conductivity. It is 157 in the plane of a and b, and 150 along c. The mean free path, weighted by the current, is 1.40 nm. That is so short that a real crystal's resistivity would begin to saturate.", "Carriers, in PBEsol: those of each spin have a plasma energy of 1.52 eV and 0.39 states per eV per atom, with λ = 0.73 and λ_tr = 0.72. λ_tr counts each collision by how much it turns the current.", "The two spins conduct alike along every direction, so the current isn't polarised.", "By Drude's formula, the resistivity is scaled from the plasma energies on the Fermi surface's mesh to the converged ones. On half as many points along each axis of that mesh, it differs by up to 4%. For any spin that carries much of the current, the full mesh's density of states is within 3% of the converged one. The phonons' own mesh wasn't refined. At q = (0, 0, 0.5), q = (0.5, 0.5, 0.5) and q = (1, 0, 0.5) in the reciprocal axes of the cell that is given, where a distortion would double the magnetic cell, the phonons are merely interpolated, so an instability there could be missed.", "The remaining notes are on the crystal's structure and ground state.", "The magnetic order is undecided, since the lowest states are too close to rank with confidence.", "In its magnetic order, a distortion strains the crystal by up to 0.5% and shifts atoms by up to 0.02 Å, which is averaged out in the structure that is given."], "on_the_method": {"known_error": "It leaves out magnons and disorder of the spins, and in our tests it gave 0.24 to 0.79 times the measured resistivities of seven magnets that are ordered at 300 K, and Fe's current a polarisation of 21%, against 77% measured in a film (arXiv:2412.20531). Those runs had passed the checks that this one failed."}}, "run_times": {"this_property": ["PBEsol single point (20 atoms, 36 k-points, spin-polarised): 12 s on 4 vCPUs (Intel Xeon).", "PBEsol single point (20 atoms, 490 k-points, spin-polarised): 35 s on 16 vCPUs (Intel Xeon).", "PBEsol relaxation (20 atoms, 150 k-points, spin-polarised, 7 steps): 11 s on 16 vCPUs (AMD EPYC).", "PBEsol DFPT electron–phonon coupling with its ground state and Boltzmann resistivity (20 atoms, 216 k-points, 8-point q-mesh, 4,096-point fine k- and q-mesh, spin-polarised): 3.2 h on 60 vCPUs (Intel Xeon).", "Together these used 191 vCPU-hours."]}}